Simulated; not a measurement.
{"formula": "C17H17N3O3", "space_group": "P-1", "property": "spin–orbit splittings at the band edges", "method": {"name": "r²SCAN with spin–orbit coupling", "program": "dft", "known_error": "In our tests on 11 semiconductors with no atom heavier than tellurium, r²SCAN's split-off energies were typically 5% under the measured ones (in Carrier and Wei, arXiv:cond-mat/0403409), while its gaps are usually too narrow, and its spin splittings have had only one test against measurement (Sakano et al., arXiv:1205.3005)."}, "notes": ["The bands, and so the gap, were made self-consistent with spin–orbit coupling, with no atom moved.", "The crystal has an inversion, which with time reversal keeps every level twofold, so no band's spins are split.", "Coordinates of k are in the reciprocal axes of the conventional cell.", "The remaining notes are on the crystal's structure and ground state.", "In a crystal of molecules, the gap in r²SCAN+rVV10 was typically 35 to 45% narrower than by G₀W₀ in our tests."], "structure": {"cell": {"a": 7.619, "b": 8.573, "c": 10.792, "alpha": 87.69, "beta": 85.12, "gamma": 88.98}, "sites": [["C", "2i", 0.005, 0.204, 0.43], ["C", "2i", 0.0335, 0.7393, 0.4512], ["C", "2i", 0.0508, 0.2865, 0.1017], ["C", "2i", 0.0943, 0.3437, 0.9656], ["C", "2i", 0.1132, 0.8966, 0.6147], ["C", "2i", 0.1914, 0.7864, 0.3844], ["C", "2i", 0.196, 0.0994, -0.002], ["C", "2i", 0.2459, 0.3817, 0.5503], ["C", "2i", 0.2416, 0.7282, 0.2578], ["C", "2i", 0.2933, 0.9589, 0.9598], ["C", "2i", 0.3002, 0.8867, 0.4397], ["C", "2i", 0.3255, 0.8332, 0.0442], ["C", "2i", 0.3375, 0.4696, 0.6437], ["C", "2i", 0.361, 0.9508, 0.8357], ["C", "2i", 0.4247, 0.7046, 1.0013], ["C", "2i", 0.4567, 0.8219, 0.7939], ["C", "2i", 0.4891, 0.6992, 0.8773], ["H", "2i", 0.0202, 0.6237, 0.0843], ["H", "2i", 0.091, 0.72, 0.8725], ["H", "2i", 0.0825, 0.9432, 0.7063], ["H", "2i", 0.1251, 0.2336, 0.374], ["H", "2i", 0.1071, 0.3612, 0.1673], ["H", "2i", 0.1893, 0.4385, 0.956], ["H", "2i", 0.2146, 0.9541, 0.1901], ["H", "2i", 0.2367, 0.4492, 0.4627], ["H", "2i", 0.2702, 0.5807, 0.6625], ["H", "2i", 0.311, 0.2692, 0.531], ["H", "2i", 0.3394, 0.4006, 0.7309], ["H", "2i", 0.3364, 0.0475, 0.7716], ["H", "2i", 0.4238, 0.9236, 0.3902], ["H", "2i", 0.4532, 0.6112, 0.0668], ["H", "2i", 0.4736, 0.4925, 0.6094], ["H", "2i", 0.4322, 0.4, 0.1548], ["H", "2i", 0.5053, 0.8177, 0.6969], ["O", "2i", 0.0705, 0.3522, 0.6068], ["O", "2i", 0.1777, 0.2096, 0.9064], ["O", "2i", 0.2606, 0.5884, 0.2387], ["N", "2i", 0.1301, 0.1296, 0.108], ["N", "2i", 0.2651, 0.8455, 0.169], ["N", "2i", 0.2644, 0.9422, 0.5531]], "relaxed_in": "r²SCAN+rVV10", "starting_structure": "a measured one from the Crystallography Open Database"}, "values": {"r²SCAN_gap_without_the_coupling_eV": 3.04, "r²SCAN_gap_with_the_coupling_eV": 3.04, "valence_top_at": "zone-boundary point k = (0.5, 0, 0)", "conduction_bottom_at": "Γ", "valence_spin_splitting_meV": 0, "valence_spin_splitting_coefficient_α_eV_Å": 0, "conduction_spin_splitting_meV": 0, "conduction_spin_splitting_coefficient_α_eV_Å": 0}, "ground_state": {"method": "r²SCAN+rVV10", "program": "dft", "energy_above_hull_meV_per_atom": 210, "magnetic_order": "none"}, "notes_on_the_results": {"notes": ["Without the coupling, neither edge is a threefold level that lies clear of the other bands, so no split-off energy is given."]}, "run_times": {"this_property": ["r²SCAN single point, 2 runs (80 atoms): 7 s (18 k-points) and 18 s (60 k-points) on 16 vCPUs (AMD EPYC).", "r²SCAN single point with band energies, 2 runs (80 atoms, 18 k-points): 19 s (bands at 65 k-points) and 22 s (bands at 52 k-points) on 16 vCPUs (AMD EPYC).", "r²SCAN+SOC single point with band energies (80 atoms, 18 k-points, with a search for the band edges over many further k-points): 26 s on 16 vCPUs (AMD EPYC).", "Together these used 25 vCPU-minutes."]}}